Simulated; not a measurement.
{"series": "H that takes the H off one passivated site (at H99, a dangling bond on Ge, backed by two Ge and one O) in a stack of GeO₂ on Ge(001), by that H", "what_changes": "that H", "about": "These values are gathered from the members' own records, and the series may have further members that aren't given here. A pair of members is compared in the methods that have both. The methods disagree on it if two put it in opposite orders, each by more than any stated margin, and it's otherwise too close to tell if one is within that margin. Signs are counted likewise. A percentage is null where the mean size is within the margin. Agreement between methods doesn't show that they're right.", "quantities": [{"quantity": "the barrier from the start, in eV", "methods_and_checks": ["Plane-wave PAW DFT, with waves that fade out about a cutoff of 510 eV and end at 561, the one k-point (¼, ¼, ¼) and 0.01 eV of Gaussian smearing. A learned potential proposed each route, and r²SCAN and HSE06 each relaxed its ends and its elastic band, unless a member's note says otherwise. The other hybrids are single points on HSE06's path, and the other functionals on r²SCAN's. Each member has its own lowest route, so the partner atoms can differ, as well as what the series changes. A route has a start and an end. Each is this route's own local minimum, with the reactants or the products side by side, and their lowest form can lie well under it. A site alone was relaxed once from the clean stack's structure, with no search for lower forms. Against 10 measured activation energies of H₂'s reaction with dangling bonds and of the H's loss, with zero-point terms, HSE06 was 0.35 eV off on average (16% of their size). That missed our marks, but beat predicting no change between like cases. The others' mean misses were: HISS 0.36 eV (17%), r²SCAN 0.39 eV (18%). At the Si and Ge of a channel, its barriers counted from H₂ in the gas were on average 0.33 eV too low (21%), and its energies to free an H atom 0.48 eV too high (18%). Some of the measured barriers count from H₂ dissolved in the oxide, which could move that first error by 0.1 eV (6%) either way. Those are all in Si, SiGe, SiC or SiO₂, and no other material's, passivant's or step's energy was checked. For GeO₂ on Ge(001), the HSE06 barrier for holes from Ge into amorphous GeO₂, as a mean over its interfaces, is 0.64 eV (16%) under the median of 3 laboratories' measurements, which span 0.9 eV. "], "members": [{"member": "H in a bond of the channel, with the charge +1", "note": "The step is Ge–H + H in a bond of the channel → bare Ge + H₂, in a cell of charge +1. In HSE06 the path passes a well of at least 0.32 eV, so it is more than one step, and only one of its tops was climbed. In r²SCAN the path passes a well of at least 0.63 eV, so it is more than one step, and only one of its tops was climbed.", "HSE06": 1.25, "HISS": 1.41, "r²SCAN": 1.24}, {"member": "H in a bond of the channel, with the charge −1", "note": "The step is Ge–H + H in a bond of the channel → bare Ge + H₂, in a cell of charge −1. In HSE06 and r²SCAN H195 starts on Ge90 alone, and not midway in a bond.", "HSE06": 0.84, "HISS": 1.04, "r²SCAN": 0.75}, {"member": "a proton on an anion", "note": "The step is Ge–H + H on an anion → bare Ge + H₂, in a cell of charge +1. In r²SCAN another route's start, with the reactants placed otherwise, lies 0.54 eV under this one's, so the barrier from there is that much higher. The two paths differ in whether Ge92–O145 changes, so some of the functionals' spread may come from that.", "HSE06": 0.89, "HISS": 1.02, "r²SCAN": 0.82}], "agreement": {"margin": 0.05, "all methods": {"on_each_member's_sign": {"agree": 3, "disagree": 0}, "on_each_pair's_order": {"agree": 2, "disagree": 0, "too_close_to_tell": 1}}, "HISS against HSE06": {"on_each_member's_sign": {"agree": 3, "disagree": 0}, "on_each_pair's_order": {"agree": 2, "disagree": 0, "too_close_to_tell": 1}, "mean_difference": 0.163, "mean_absolute_difference_as_percent_of_the_mean_size": 16.4, "mean_absolute_difference_in_changes_between_members_as_percent_of_their_mean_size": 17.1}, "r²SCAN against HSE06": {"on_each_member's_sign": {"agree": 3, "disagree": 0}, "on_each_pair's_order": {"agree": 2, "disagree": 0, "too_close_to_tell": 1}, "mean_difference": -0.0567, "mean_absolute_difference_as_percent_of_the_mean_size": 5.7, "mean_absolute_difference_in_changes_between_members_as_percent_of_their_mean_size": 19.5}}}, {"quantity": "the reverse barrier, in eV", "methods_and_checks": ["Plane-wave PAW DFT, with waves that fade out about a cutoff of 510 eV and end at 561, the one k-point (¼, ¼, ¼) and 0.01 eV of Gaussian smearing. A learned potential proposed each route, and r²SCAN and HSE06 each relaxed its ends and its elastic band, unless a member's note says otherwise. The other hybrids are single points on HSE06's path, and the other functionals on r²SCAN's. Each member has its own lowest route, so the partner atoms can differ, as well as what the series changes. A route has a start and an end. Each is this route's own local minimum, with the reactants or the products side by side, and their lowest form can lie well under it. A site alone was relaxed once from the clean stack's structure, with no search for lower forms. Against 10 measured activation energies of H₂'s reaction with dangling bonds and of the H's loss, with zero-point terms, HSE06 was 0.35 eV off on average (16% of their size). That missed our marks, but beat predicting no change between like cases. The others' mean misses were: HISS 0.36 eV (17%), r²SCAN 0.39 eV (18%). At the Si and Ge of a channel, its barriers counted from H₂ in the gas were on average 0.33 eV too low (21%), and its energies to free an H atom 0.48 eV too high (18%). Some of the measured barriers count from H₂ dissolved in the oxide, which could move that first error by 0.1 eV (6%) either way. Those are all in Si, SiGe, SiC or SiO₂, and no other material's, passivant's or step's energy was checked. For GeO₂ on Ge(001), the HSE06 barrier for holes from Ge into amorphous GeO₂, as a mean over its interfaces, is 0.64 eV (16%) under the median of 3 laboratories' measurements, which span 0.9 eV. "], "members": [{"member": "H in a bond of the channel, with the charge +1", "note": "The step is Ge–H + H in a bond of the channel → bare Ge + H₂, in a cell of charge +1. In HSE06 the path passes a well of at least 0.32 eV, so it is more than one step, and only one of its tops was climbed. In r²SCAN the path passes a well of at least 0.63 eV, so it is more than one step, and only one of its tops was climbed.", "HSE06": 1.2, "HISS": 1.3, "r²SCAN": 1.18}, {"member": "H in a bond of the channel, with the charge −1", "note": "The step is Ge–H + H in a bond of the channel → bare Ge + H₂, in a cell of charge −1. In HSE06 and r²SCAN H195 starts on Ge90 alone, and not midway in a bond.", "HSE06": 1.16, "HISS": 1.32, "r²SCAN": 1.08}, {"member": "a proton on an anion", "note": "The step is Ge–H + H on an anion → bare Ge + H₂, in a cell of charge +1. In r²SCAN another route's start, with the reactants placed otherwise, lies 0.54 eV under this one's, so the barrier from there is that much higher. The two paths differ in whether Ge92–O145 changes, so some of the functionals' spread may come from that.", "HSE06": 0.12, "HISS": 0.17, "r²SCAN": 0.12}], "agreement": {"margin": 0.05, "all methods": {"on_each_member's_sign": {"agree": 3, "disagree": 0}, "on_each_pair's_order": {"agree": 2, "disagree": 0, "too_close_to_tell": 1}}, "HISS against HSE06": {"on_each_member's_sign": {"agree": 3, "disagree": 0}, "on_each_pair's_order": {"agree": 2, "disagree": 0, "too_close_to_tell": 1}, "mean_difference": 0.103, "mean_absolute_difference_as_percent_of_the_mean_size": 12.5, "mean_absolute_difference_in_changes_between_members_as_percent_of_their_mean_size": 10.2}, "r²SCAN against HSE06": {"on_each_member's_sign": {"agree": 3, "disagree": 0}, "on_each_pair's_order": {"agree": 2, "disagree": 0, "too_close_to_tell": 1}, "mean_difference": -0.0333, "mean_absolute_difference_as_percent_of_the_mean_size": 4.0, "mean_absolute_difference_in_changes_between_members_as_percent_of_their_mean_size": 7.4}}}, {"quantity": "the reaction energy, in eV", "methods_and_checks": ["Plane-wave PAW DFT, with waves that fade out about a cutoff of 510 eV and end at 561, the one k-point (¼, ¼, ¼) and 0.01 eV of Gaussian smearing. A learned potential proposed each route, and r²SCAN and HSE06 each relaxed its ends and its elastic band, unless a member's note says otherwise. The other hybrids are single points on HSE06's path, and the other functionals on r²SCAN's. Each member has its own lowest route, so the partner atoms can differ, as well as what the series changes. A route has a start and an end. Each is this route's own local minimum, with the reactants or the products side by side, and their lowest form can lie well under it. A site alone was relaxed once from the clean stack's structure, with no search for lower forms. Against 10 measured activation energies of H₂'s reaction with dangling bonds and of the H's loss, with zero-point terms, HSE06 was 0.35 eV off on average (16% of their size). That missed our marks, but beat predicting no change between like cases. The others' mean misses were: HISS 0.36 eV (17%), r²SCAN 0.39 eV (18%). At the Si and Ge of a channel, its barriers counted from H₂ in the gas were on average 0.33 eV too low (21%), and its energies to free an H atom 0.48 eV too high (18%). Some of the measured barriers count from H₂ dissolved in the oxide, which could move that first error by 0.1 eV (6%) either way. Those are all in Si, SiGe, SiC or SiO₂, and no other material's, passivant's or step's energy was checked. For GeO₂ on Ge(001), the HSE06 barrier for holes from Ge into amorphous GeO₂, as a mean over its interfaces, is 0.64 eV (16%) under the median of 3 laboratories' measurements, which span 0.9 eV. "], "members": [{"member": "H in a bond of the channel, with the charge +1", "note": "The step is Ge–H + H in a bond of the channel → bare Ge + H₂, in a cell of charge +1. In HSE06 the path passes a well of at least 0.32 eV, so it is more than one step, and only one of its tops was climbed. In r²SCAN the path passes a well of at least 0.63 eV, so it is more than one step, and only one of its tops was climbed.", "HSE06": 0.05, "HISS": 0.1, "r²SCAN": 0.07}, {"member": "H in a bond of the channel, with the charge −1", "note": "The step is Ge–H + H in a bond of the channel → bare Ge + H₂, in a cell of charge −1. In HSE06 and r²SCAN H195 starts on Ge90 alone, and not midway in a bond.", "HSE06": -0.32, "HISS": -0.28, "r²SCAN": -0.33}, {"member": "a proton on an anion", "note": "The step is Ge–H + H on an anion → bare Ge + H₂, in a cell of charge +1. In r²SCAN another route's start, with the reactants placed otherwise, lies 0.54 eV under this one's, so the barrier from there is that much higher. The two paths differ in whether Ge92–O145 changes, so some of the functionals' spread may come from that.", "HSE06": 0.77, "HISS": 0.85, "r²SCAN": 0.7}], "agreement": {"margin": 0.05, "all methods": {"on_each_member's_sign": {"agree": 2, "disagree": 0, "too_close_to_tell": 1}, "on_each_pair's_order": {"agree": 3, "disagree": 0}}, "HISS against HSE06": {"on_each_member's_sign": {"agree": 2, "disagree": 0, "too_close_to_tell": 1}, "on_each_pair's_order": {"agree": 3, "disagree": 0}, "mean_difference": 0.0567, "mean_absolute_difference_as_percent_of_the_mean_size": 14.9, "mean_absolute_difference_in_changes_between_members_as_percent_of_their_mean_size": 3.7}, "r²SCAN against HSE06": {"on_each_member's_sign": {"agree": 2, "disagree": 0, "too_close_to_tell": 1}, "on_each_pair's_order": {"agree": 3, "disagree": 0}, "mean_difference": -0.02, "mean_absolute_difference_as_percent_of_the_mean_size": 8.8, "mean_absolute_difference_in_changes_between_members_as_percent_of_their_mean_size": 8.3}}}]}